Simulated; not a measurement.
{"formula": "TiRh3", "space_group": "Pm-3m", "property": "sound speeds, the Debye temperature, and rough estimates of the thermal conductivity", "method": {"name": "Christoffel's equation for sound, starting from the crystal as relaxed in revPBE+D3", "program": "dft", "run_in": "revPBE+D3", "by_quantity": ["Debye temperature, longitudinal speed of sound, transverse speed of sound: revPBE+D3, from the elastic constants"], "in_general": "The elastic constants, from strained cells in the ground state's own method, give the speeds and the Debye temperature. Cahill's model gives the conductivity of a glass, and Slack's formula a rough one for the crystal, with no scattering calculated and the anharmonicity guessed from Poisson's ratio. In our test on 51 measured crystals, with r²SCAN's elastic constants, Slack's was typically off by a factor of 2.6, either way. The ground state's own program gives the stresses. Our own scripts fit the elastic constants to them, and apply the published formulas."}, "structure": {"cell": {"a": 3.786}, "sites": [["Ti", "1a", 0, 0, 0], ["Rh", "3c", 0, 0.5, 0.5]], "relaxed_in": "revPBE+D3", "starting_structure": "a measured one from the Crystallography Open Database"}, "values": {"longitudinal_sound_speed_of_a_polycrystal_in_km/s": 6.52, "shear_sound_speed_of_a_polycrystal_in_km/s": 3.73, "Debye_mean_of_the_sound_speeds_in_km/s": 4.1, "highest_sound_speed_in_any_direction_in_km/s": 6.98, "lowest_sound_speed_in_any_direction_in_km/s": 3.01, "acoustic_impedance_of_a_polycrystal_in_MRayl": 71.2, "Debye_temperature_from_the_elastic_constants_in_K": 512, "least_lattice_thermal_conductivity_at_300_K_by_Cahill's_model_in_W/(m_K)": 1.14, "lattice_thermal_conductivity_at_300_K_by_Slack's_formula_in_W/(m_K)": null}, "notes_on_the_results": {"notes": ["Sound, from the elastic constants by the DFT code's revPBE+D3: in a polycrystal 6.52 km/s lengthwise and 3.73 in shear, from a bulk modulus of 262 GPa, a shear modulus of 151 GPa and a density of 10.91 g/cm³. Its acoustic impedance is 71.2 MRayl.", "The three waves' speeds in km/s are 6.01, 4.30 and 4.30 along a. Over all directions they range from 3.01 to 6.98.", "Debye temperature: 512 K, from a mean speed of 4.10 km/s, which is over the single crystal's directions and weights the slowest waves most.", "Cahill's model gives 1.14 W/(m K) at 300 K for the conductivity that its lattice would have as a glass, which is roughly the least that it could have.", "In revPBE+D3 it is a metal, whose electrons carry and scatter heat, so Slack's estimate is left out."]}, "run_times": {"this_calculation": ["revPBE+D3 relaxation in a fixed cell for the elastic constants, 2 runs (4 atoms, 20×20×20 k-mesh, 1 step): 7 to 11 s each on 16 vCPUs."]}}